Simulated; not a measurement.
{"formula": "TaVCo2", "space_group": "P4/mmm", "property": "plasma frequency and Fermi velocity", "method": {"name": "r²SCAN", "program": "The DFT code and BoltzTraP2 26.3.1", "known_error": "In our tests on 28 metals, its plasma frequencies missed the measured ones by 13% in the median and were mostly too high, most of all in the magnets Fe and FeSn, at 1.7 and 2.6 times the measured."}, "notes": ["BoltzTraP2 interpolated the bands from 846 irreducible k-points. The sums over the Fermi surface are at 300 K, without spin–orbit coupling. The plasma frequency is Drude's, unscreened. All electrons are taken to have one mean free path λ, which isn't calculated. Correlations that make electrons heavier are left out.", "These are the figures of the magnetic order that is given, and can change much with that order.", "The remaining notes are on the crystal's structure and ground state.", "r²SCAN puts the magnetic metals Cr, Fe and Co too low in energy beside many of their compounds, so one that has been made can seem unstable, most of all where that element is among its competing phases.", "r²SCAN can give a metal moments that are too large, or that the real one lacks, and can choose the wrong order."], "caution": "The crystal's structure or ground state is in some doubt; see the notes after the results.", "values": {"plasma_frequency_eV": 3.55, "rms_fermi_velocity_1e5_m_per_s": 3.79, "resistivity_times_mean_free_path_1e-16_ohm_m2": 16.3, "lowest_plasma_frequency_eV": 3.47, "highest_plasma_frequency_eV": 3.59, "resistivity_times_mean_free_path_along_best_axis_1e-16_ohm_m2": 16.2, "resistivity_times_mean_free_path_along_worst_axis_1e-16_ohm_m2": 16.6, "spin_polarisation_of_current_percent": 12}, "structure": {"cell": {"a": 2.988, "c": 5.963}, "sites": [["Ta", "1a", 0, 0, 0], ["V", "1b", 0, 0, 0.5], ["Co", "2h", 0.5, 0.5, 0.2634]], "relaxed_in": "r²SCAN", "starting_structure": "a calculated one from the Alexandria database"}, "ground_state": {"method": "r²SCAN", "program": "dft", "energy_above_hull_meV_per_atom": 31, "magnetic_order": "ferromagnetic"}, "notes_on_the_results": {"notes": ["The plasma frequency is 3.59 eV in the ab plane and 3.47 along c, with a root mean square of 3.55.", "The resistivity times λ is 16.2 × 10⁻¹⁶ Ω m² in the ab plane and 16.6 along c, with a harmonic mean of 16.3.", "The mean plasma frequency is 2.65 eV for the majority spin and 2.36 eV for the minority spin, which add in squares. In these sums the two spins have 0.36 and 0.09 states per eV and atom, with root-mean-square velocities of 3.16 and 5.72 × 10⁵ m/s. With one relaxation time, the current's spin polarisation is 12%, in favour of the majority spin.", "The remaining notes are on the crystal's structure and ground state.", "The crystal lies 31 meV per atom above another structure of this formula, one from our own calculations in space group Fm-3m."]}, "run_times": {"this_property": ["r²SCAN single point with band energies (4 atoms, 3,872 k-points, bands at 135 k-points, spin-polarised): 47 s on 4 vCPUs (Intel Xeon).", "r²SCAN single point with band energies, 4 runs (4 atoms, 3,872 k-points, spin-polarised): from 6 s to 20 s (both of those: bands at 320 k-points) on 16 vCPUs, summing to 45 s.", "BoltzTraP2, band interpolation and Boltzmann transport, 3 runs (4 atoms): from 15 s (9 bands, 135 irreducible k-points) to 29 s (10 bands, 846 irreducible k-points) on 4 vCPUs (AMD EPYC), summing to 64 s.", "Together these used 19 vCPU-minutes."]}}